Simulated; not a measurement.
{"formula": "VNiGa", "space_group": "I4mm", "property": "plasma frequency and Fermi velocity", "method": {"name": "r²SCAN", "program": "The DFT code and BoltzTraP2 26.3.1", "known_error": "In our tests on 28 metals, its plasma frequencies missed the measured ones by 13% in the median and were mostly too high, most of all in the magnets Fe and FeSn, at 1.7 and 2.6 times the measured."}, "notes": ["BoltzTraP2 interpolated the bands from 440 irreducible k-points. The sums over the Fermi surface are at 300 K, without spin–orbit coupling, averaged over magnetic domains. The plasma frequency is Drude's, unscreened. All electrons are taken to have one mean free path λ, which isn't calculated. Correlations that make electrons heavier are left out.", "These are the figures of the magnetic order that is given, and can change much with that order.", "The remaining notes are on the crystal's structure and ground state.", "r²SCAN can give a metal moments that are too large, or that the real one lacks, and can choose the wrong order."], "caution": "The crystal's structure or ground state is in some doubt; see the notes after the results.", "structure": {"cell": {"a": 2.693, "c": 10.42}, "sites": [["V", "2a", 0, 0, 0], ["Ni", "2a", 0, 0, 0.3356], ["Ga", "2a", 0, 0, 0.6824]], "relaxed_in": "r²SCAN", "starting_structure": "a calculated one from the Alexandria database"}, "values": {"plasma_frequency_eV": 3.45, "rms_fermi_velocity_1e5_m_per_s": 2.78, "resistivity_times_mean_free_path_1e-16_ohm_m2": 13.5, "lowest_plasma_frequency_eV": 3.4, "highest_plasma_frequency_eV": 3.47, "resistivity_times_mean_free_path_along_best_axis_1e-16_ohm_m2": 11.8, "resistivity_times_mean_free_path_along_worst_axis_1e-16_ohm_m2": 19.0}, "ground_state": {"method": "r²SCAN", "program": "dft", "energy_above_hull_meV_per_atom": 59, "magnetic_order": "antiferromagnetic"}, "notes_on_the_results": {"notes": ["The plasma frequency is 3.47 eV in the ab plane and 3.40 along c, with a root mean square of 3.45. On their own k-mesh, these sums have 0.74 states per eV and atom at the Fermi level.", "The resistivity times λ is 11.8 × 10⁻¹⁶ Ω m² in the ab plane and 19.0 along c, with a harmonic mean of 13.5.", "The remaining notes are on the crystal's structure and ground state.", "The crystal lies 59 meV per atom above another structure of this formula, one from Alexandria in space group P6_3/mmc.", "In its magnetic order, a distortion strains the crystal by up to 0.6%, which is averaged out in the structure that is given."]}, "run_times": {"this_property": ["r²SCAN single point with band energies, 3 runs (6 atoms, 1,200 k-points, spin-polarised): from 14 s (bands at 170 k-points) to 31 s (bands at 440 k-points) on 16 vCPUs (AMD EPYC), summing to 65 s.", "BoltzTraP2, band interpolation and Boltzmann transport, 2 runs (6 atoms, 10 bands): 6 s (170 irreducible k-points) and 6 s (440 irreducible k-points) on 4 vCPUs (Intel Xeon).", "Together these used 18 vCPU-minutes."]}}